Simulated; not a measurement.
{"formula": "Sr3ZnAl3Ge2", "space_group": "P-62m", "property": "electric field gradients and quadrupole couplings", "method": {"name": "r²SCAN", "program": "dft", "known_error": "In our tests on 74 crystals, 83 quadrupole couplings of various elements lay typically 10% from the measured ones, and within 25% four times in five, though small ones can be far off."}, "notes": ["The gradients are for atoms at rest. Vzz is the tensor's principal value of largest size. A coupling is the size of eQVzz/h, for the isotope's tabulated quadrupole moment Q (Stone, IAEA, INDC(NDS)-0833, 2021)."], "caution": "Some of these results are doubtful; see the notes after them.", "structure": {"cell": {"a": 7.324, "c": 4.587}, "sites": [["Sr", "3f", 0.4194, 0, 0], ["Zn", "1a", 0, 0, 0], ["Al", "3g", 0.7652, 0, 0.5], ["Ge", "2d", "1/3", "2/3", 0.5]], "relaxed_in": "r²SCAN", "starting_structure": "a calculated one from the Alexandria database"}, "values": {"sites": {"Sr": {"Vzz_1e21_V_per_m2": 3.53, "asymmetry": 0.11, "isotope": "87Sr", "quadrupole_coupling_size_MHz": 26.0, "highest_NQR_line_MHz": 4.34}, "Zn": {"Vzz_1e21_V_per_m2": 0.2, "asymmetry": 0.0, "isotope": "67Zn", "quadrupole_coupling_size_MHz": 0.596, "highest_NQR_line_MHz": 0.179}, "Al": {"Vzz_1e21_V_per_m2": -0.57, "asymmetry": 0.73, "Vzz_axis": "along c", "isotope": "27Al", "quadrupole_coupling_size_MHz": 2.02, "highest_NQR_line_MHz": 0.558}, "Ge": {"Vzz_1e21_V_per_m2": -17.1, "asymmetry": 0.0, "isotope": "73Ge", "quadrupole_coupling_size_MHz": 80.9, "highest_NQR_line_MHz": 13.5}}}, "ground_state": {"method": "r²SCAN", "program": "dft", "energy_above_hull_meV_per_atom": 109, "magnetic_order": "none"}, "notes_on_the_results": {"notes": ["By Löwdin's projections, Al's p orbital along the axis of Vzz holds 0.86 electrons, and the two across it 0.67 each on average. These counts move charge from anions to cations, so they compare only between sites with like neighbours, and to about 0.03 electron. In our tests an imbalance of under 0.2 electron followed the gradient poorly.", "At Sr, Zn and Ge, a coarser mesh of k-points may change the gradient by up to a quarter, or by 0.04 × 10²¹ V/m² where it is small."]}, "run_times": {"this_property": ["r²SCAN single point with electric field gradients (9 atoms, 2,178 k-points): 14 s on 16 vCPUs (Intel Xeon).", "r²SCAN single point with electric field gradients (9 atoms, 1,134 k-points): 29 s on 4 vCPUs (AMD EPYC).", "r²SCAN single point (9 atoms, 539 k-points): 28 s on 4 vCPUs (AMD EPYC).", "Together these used 7.5 vCPU-minutes."]}}